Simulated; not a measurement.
{"formula": "Tl2TcCl2F4", "space_group": "C2/m", "property": "altermagnetism and spin splitting", "method": {"name": "r²SCAN", "program": "dft", "known_error": "Its classing of a given order agreed with a second analysis for all 137 antiferromagnets in our tests, so it is as sure as the calculated order and structure."}, "notes": ["These values belong to the calculated collinear order, which may well not be the real one, and another order would have others.", "In the calculated order, spins are opposed in all of the Tc–Tc pairs at 5.19 Å and in none at 6.20 Å. The real crystal's pattern can be another.", "The values leave out spin–orbit coupling.", "The remaining notes are on the crystal's structure and ground state.", "r²SCAN can choose the wrong magnetic order, or give one to a crystal that really has none."], "caution": "The crystal's structure or ground state is in some doubt; see the notes after the results.", "values": {"is_altermagnet": false, "largest_spin_moment_within_a_sphere_μB": 1.69}, "structure": {"cell": {"a": 11.547, "b": 6.205, "c": 5.188, "beta": 93.29}, "sites": [["Tl", "4i", 0.3609, 0, 0.3304], ["Tc", "2a", 0, 0, 0], ["Cl", "4i", 0.1838, 0, 0.8178], ["F", "8j", 0.0539, 0.2281, 0.2338]], "relaxed_in": "r²SCAN", "starting_structure": "a calculated one from the Alexandria database"}, "ground_state": {"method": "r²SCAN", "program": "dft", "energy_above_hull_meV_per_atom": 31, "magnetic_order": "antiferromagnetic"}, "notes_on_the_results": {"notes": ["It isn't an altermagnet, since a translation takes one spin's atoms to the other's, which makes the two spins' bands the same at every k-point. None of the orders that were searched is one.", "The remaining notes are on the crystal's structure and ground state.", "Without a U, the gap in r²SCAN of a compound with moments on an open d shell can be several times too narrow."]}}